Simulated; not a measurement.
{"material": "amorphous Dy₀.₉Si₀.₁O₁.₅₅ on GaN", "family": "amorphous insulators on GaN and silicon carbide", "design": {"channel": "GaN", "host": "Dy", "guest": "Si", "share": 0.1, "nitrogen": 0}, "what": "one cell of amorphous Dy₀.₉Si₀.₁O₁.₅₅", "formula": "Dy36O62Si4", "method": "Quenched from the melt with the learned potential PET-MAD, which also gave the vibrations, and relaxed with its cell in r²SCAN (our DFT code). The gap with vibrations is from one snapshot, so its difference from the gap at rest is noisy. A gap is at Γ. It passes over one filled level for every 20 anions, and up to as many empty ones that are spread over fewer than ten atoms. The optical permittivity is from r²SCAN in VASP.", "check_against_measurements": {"summary": "Barriers for holes were compared with 18 photoemission values from three groups, mostly of simple oxides on GaN. A change of insulator within one group's values was 0.63 eV off, against 1.03 eV for predicting no change, but among the metal oxides alone it was hardly better than predicting no change. Barriers for electrons failed the same check (1.6 eV off, no better than no change), and oxynitrides, the interface's own dipole and the other properties are unchecked.", "properties": {"barrier for holes": {"bar": "missed, with an error in a change of 0.63 eV, where 0.5 was allowed and predicting no change gives 1.03", "least_change_taken_as_resolved": "0.65 eV"}}, "failed": {"barrier for electrons": "an error in a change of 1.63 eV, against a bar of 0.50 and 1.60 for predicting no change"}}, "known_limit": "Against 12 measured cases on GaN and SiC, ten of this method's conduction edges were within about 0.8 eV, as often high as low. MgO's was about 3 eV too low, and that of an oxide of Al and Ti 1.5 eV too high. So a change in the barrier for electrons between insulators was no better than predicting none. Where our DFT code holds a lanthanide's 4f shell in the core, it uses pslibrary's PAW files with an added f projector. That projector was set by agreement with VASP, so a repeat in VASP isn't wholly independent.", "caveats": ["The learned potential treated Dy as Y. DFT has Dy with its 4f shell in the core, so the edges leave out any 4f levels.", "By our own rule, a cell is partly crystallised if its cations' strongest Bragg peak is over half a perfect crystal's. Glassy ones have 0.15 to 0.4 of it, and some lie between.", "The hybrid's gaps of these glasses can miss those of real films by about 2 eV either way. Silica's is 9.9 eV against a measured 8.9 (Afanas'ev and Stesmans, 2000), and MgO's barriers on GaN are 2.3 eV for holes and 0.1 for electrons, against a measured 1.2 and 2.8 (Supardan and colleagues, 2019)."], "quench_ps": 13.8, "partly_crystallised": false, "density_g_cm3": 7.596, "optical_permittivity_zz": 3.624, "gap_ev": {"r2scan": 4.01, "hse06": 5.032, "dielectric_dependent_pbe0": 6.003, "dielectric_dependent_pbe0_with_vibrations": 5.819}, "cations": {"Dy": {"anions_around": 6.222, "median_bond_angstrom": 2.292}, "Si": {"anions_around": 4.0, "median_bond_angstrom": 1.629}}, "largest_force_left_ev_angstrom": 0.019, "structure_from_learned_potential": {"lattice_angstrom": [[11.576, 0.0, 0.0], [0.0, 11.576, 0.0], [0.0, 0.0, 11.576]], "sites_fractional": [["Dy", 0.0852, 0.1182, 0.8781], ["O", 0.7999, 0.6795, 0.2463], ["Dy", 0.8194, 0.27, 0.7026], ["Si", 0.8853, 0.3917, 0.106], ["Dy", 0.1148, 0.2931, 0.6373], ["O", 0.0244, 0.6317, 0.2196], ["O", 0.4575, 0.0889, 0.4387], ["Dy", 0.3489, 0.9469, 0.3148], ["O", 0.6627, 0.3422, 0.3834], ["O", 0.2419, 0.2347, 0.5069], ["O", 0.9852, 0.0552, 0.0424], ["Dy", 0.337, 0.1322, 0.0432], ["O", 0.3716, 0.3091, 0.9403], ["O", 0.4898, 0.9922, 0.663], ["O", 0.2604, 0.5235, 0.2661], ["Dy", 0.6692, 0.4036, 0.8975], ["Dy", 0.1127, 0.1294, 0.4], ["Dy", 0.7355, 0.5043, 0.3401], ["Dy", 0.1037, 0.9267, 0.1228], ["Dy", 0.2176, 0.8537, 0.8512], ["O", 0.6994, 0.871, 0.3943], ["Dy", 0.0465, 0.4666, 0.3216], ["O", 0.2735, 0.9061, 0.6792], ["O", 0.9423, 0.1248, 0.3041], ["Dy", 0.9748, 0.5718, 0.5753], ["O", 0.1728, 0.2287, 0.0218], ["O", 0.5613, 0.5161, 0.0133], ["O", 0.7802, 0.4766, 0.0743], ["Si", 0.9805, 0.4246, 0.8244], ["Dy", 0.5426, 0.1953, 0.3122], ["O", 0.9596, 0.2179, 0.5483], ["Dy", 0.4367, 0.8141, 0.6493], ["Dy", 0.6941, 0.7802, 0.8158], ["Dy", 0.3264, 0.0855, 0.6047], ["O", 0.7077, 0.1115, 0.3769], ["Si", 0.3907, 0.339, 0.8024], ["O", 0.1714, 0.1302, 0.7122], ["Dy", 0.6936, 0.6444, 0.0823], ["Dy", 0.8504, 0.9886, 0.7038], ["O", 0.8828, 0.382, 0.2492], ["Dy", 0.8127, 0.9836, 0.2817], ["O", 0.1273, 0.3027, 0.309], ["O", 0.3972, 0.5078, 0.5381], ["Dy", 0.6179, 0.0074, 0.5159], ["O", 0.0561, 0.5362, 0.8621], ["O", 0.856, 0.4011, 0.8738], ["O", 0.6928, 0.4056, 0.703], ["O", 0.9066, 0.1322, 0.8109], ["Dy", 0.2577, 0.562, 0.6518], ["Dy", 0.1047, 0.8704, 0.5862], ["O", 0.6702, 0.6211, 0.4817], ["O", 0.721, 0.9663, 0.8611], ["O", 0.1189, 0.6875, 0.6286], ["O", 0.5776, 0.5832, 0.2427], ["O", 0.0386, 0.8892, 0.7813], ["Dy", 0.5634, 0.7419, 0.3534], ["O", 0.7177, 0.1199, 0.6428], ["O", 0.4877, 0.8377, 0.2177], ["O", 0.4426, 0.8281, 0.4658], ["Dy", 0.0424, 0.2108, 0.1546], ["Dy", 0.2986, 0.3904, 0.406], ["O", 0.4294, 0.2264, 0.7296], ["O", 0.9637, 0.419, 0.6847], ["O", 0.9481, 0.6972, 0.4199], ["O", 0.865, 0.6932, 0.6949], ["O", 0.2658, 0.3989, 0.7606], ["O", 0.3237, 0.6987, 0.78], ["O", 0.8937, 0.4586, 0.447], ["Dy", 0.5527, 0.9354, 0.0739], ["O", 0.1159, 0.7645, 0.9926], ["Dy", 0.1972, 0.6618, 0.1455], ["Dy", 0.8063, 0.1015, 0.9808], ["O", 0.8127, 0.7089, 0.9448], ["Dy", 0.5705, 0.0972, 0.7976], ["O", 0.9266, 0.9211, 0.5455], ["Dy", 0.7978, 0.7727, 0.5261], ["O", 0.1828, 0.0705, 0.2248], ["O", 0.0257, 0.4162, 0.0878], ["O", 0.5574, 0.672, 0.7305], ["Dy", 0.8372, 0.2543, 0.4028], ["O", 0.0658, 0.3139, 0.8416], ["O", 0.4495, 0.0737, 0.1852], ["Dy", 0.4363, 0.4857, 0.164], ["O", 0.6959, 0.8731, 0.6434], ["O", 0.4818, 0.4483, 0.7942], ["O", 0.68, 0.2226, 0.8881], ["O", 0.4228, 0.3347, 0.2688], ["Si", 0.9323, 0.7189, 0.2798], ["O", 0.2108, 0.9834, 0.4654], ["O", 0.2348, 0.8244, 0.218], ["Dy", 0.4523, 0.6197, 0.896], ["O", 0.8672, 0.2581, 0.0694], ["O", 0.9547, 0.8519, 0.2408], ["Dy", 0.1909, 0.405, 0.9615], ["O", 0.1417, 0.4692, 0.5158], ["O", 0.2177, 0.9968, 0.9701], ["O", 0.5699, 0.7599, 0.9694], ["Dy", 0.9752, 0.713, 0.8598], ["O", 0.7182, 0.007, 0.1246], ["O", 0.4661, 0.0372, 0.9412], ["Dy", 0.5742, 0.5163, 0.6168], ["O", 0.3113, 0.5568, 0.0237]]}, "structure_after_r2scan": {"lattice_angstrom": [[11.351, -0.202, 0.125], [-0.202, 11.688, -0.086], [0.125, -0.086, 11.464]], "sites_fractional": [["Dy", 0.0842, 0.1216, 0.8812], ["O", 0.7985, 0.6878, 0.2592], ["Dy", 0.8183, 0.2613, 0.7051], ["Si", 0.8892, 0.3954, 0.1076], ["Dy", 0.1137, 0.292, 0.6387], ["O", 0.0246, 0.6341, 0.2238], ["O", 0.4558, 0.0853, 0.4394], ["Dy", 0.3552, 0.9391, 0.3167], ["O", 0.6607, 0.3388, 0.3841], ["O", 0.2445, 0.235, 0.5066], ["O", 0.9767, 0.0568, 0.0475], ["Dy", 0.3311, 0.1333, 0.0569], ["O", 0.3792, 0.313, 0.9476], ["O", 0.4856, 0.9931, 0.6634], ["O", 0.2597, 0.5229, 0.2633], ["Dy", 0.6684, 0.4072, 0.8868], ["Dy", 0.1171, 0.1273, 0.3958], ["Dy", 0.7357, 0.4983, 0.3273], ["Dy", 0.1015, 0.9285, 0.1193], ["Dy", 0.2172, 0.8595, 0.8461], ["O", 0.6994, 0.8712, 0.3941], ["Dy", 0.0544, 0.4668, 0.3186], ["O", 0.2712, 0.9008, 0.6691], ["O", 0.9428, 0.1223, 0.3081], ["Dy", 0.966, 0.5676, 0.577], ["O", 0.1704, 0.2313, 0.0217], ["O", 0.5699, 0.5198, 0.0083], ["O", 0.7834, 0.4838, 0.1171], ["Si", 0.9814, 0.4325, 0.8284], ["Dy", 0.5407, 0.1923, 0.3113], ["O", 0.9555, 0.2206, 0.5522], ["Dy", 0.4418, 0.8129, 0.6495], ["Dy", 0.6976, 0.7777, 0.816], ["Dy", 0.3237, 0.082, 0.6022], ["O", 0.7053, 0.1098, 0.3727], ["Si", 0.3936, 0.3366, 0.8061], ["O", 0.1685, 0.1315, 0.7116], ["Dy", 0.6963, 0.6478, 0.0854], ["Dy", 0.8479, 0.9861, 0.7016], ["O", 0.8975, 0.3583, 0.2484], ["Dy", 0.8118, 0.982, 0.2768], ["O", 0.1319, 0.3023, 0.311], ["O", 0.394, 0.5081, 0.5452], ["Dy", 0.6159, 0.004, 0.5123], ["O", 0.0768, 0.5379, 0.8496], ["O", 0.8592, 0.4441, 0.8965], ["O", 0.7019, 0.4063, 0.6977], ["O", 0.9061, 0.1277, 0.8102], ["Dy", 0.2494, 0.5599, 0.664], ["Dy", 0.1001, 0.8597, 0.5783], ["O", 0.6708, 0.6173, 0.4763], ["O", 0.7104, 0.9667, 0.8621], ["O", 0.1119, 0.683, 0.6405], ["O", 0.5717, 0.5778, 0.2415], ["O", 0.036, 0.8848, 0.7782], ["Dy", 0.5645, 0.7356, 0.3522], ["O", 0.719, 0.1139, 0.6388], ["O", 0.4947, 0.8321, 0.2174], ["O", 0.4437, 0.8271, 0.4648], ["Dy", 0.0348, 0.2145, 0.1582], ["Dy", 0.2997, 0.3916, 0.4076], ["O", 0.431, 0.2242, 0.7331], ["O", 0.9581, 0.4182, 0.6894], ["O", 0.961, 0.7085, 0.4286], ["O", 0.8567, 0.6947, 0.6934], ["O", 0.267, 0.392, 0.7667], ["O", 0.326, 0.7037, 0.7819], ["O", 0.8924, 0.4655, 0.437], ["Dy", 0.5497, 0.933, 0.0692], ["O", 0.1157, 0.7662, 0.9898], ["Dy", 0.197, 0.6643, 0.1387], ["Dy", 0.8023, 0.1037, 0.9792], ["O", 0.8167, 0.7125, 0.9465], ["Dy", 0.566, 0.096, 0.7991], ["O", 0.9255, 0.9226, 0.5427], ["Dy", 0.7938, 0.7708, 0.5225], ["O", 0.1846, 0.0768, 0.2157], ["O", 0.0322, 0.4279, 0.0898], ["O", 0.5611, 0.6671, 0.7282], ["Dy", 0.8359, 0.2528, 0.4053], ["O", 0.052, 0.3158, 0.8477], ["O", 0.4492, 0.0644, 0.1893], ["Dy", 0.4328, 0.4787, 0.1569], ["O", 0.6865, 0.8694, 0.6424], ["O", 0.4867, 0.4471, 0.7926], ["O", 0.6892, 0.2274, 0.8746], ["O", 0.4194, 0.3276, 0.262], ["Si", 0.9368, 0.7234, 0.2875], ["O", 0.2096, 0.9811, 0.4601], ["O", 0.2364, 0.8286, 0.2083], ["Dy", 0.4545, 0.6196, 0.8939], ["O", 0.8661, 0.268, 0.0541], ["O", 0.9596, 0.8547, 0.2451], ["Dy", 0.192, 0.4049, 0.9621], ["O", 0.1395, 0.468, 0.5186], ["O", 0.2128, 0.0026, 0.9671], ["O", 0.5701, 0.7579, 0.9696], ["Dy", 0.9804, 0.7083, 0.8521], ["O", 0.7142, 0.0087, 0.1235], ["O", 0.4604, 0.0398, 0.9463], ["Dy", 0.577, 0.5135, 0.6135], ["O", 0.3124, 0.5564, 0.0213]]}, "run_times": ["r²SCAN and HSE06 on the channel's crystal in our DFT code (4 atoms): 11 s on 16 vCPUs (Intel Xeon).", "melt, quench and vibrations of the glass with PET-MAD, 6 runs (102 atoms): 1,871 to 2,344 s each on 4 vCPUs (AMD EPYC, Intel Xeon).", "r²SCAN relaxation of the glass in our DFT code, 6 runs (102 atoms): 235 to 372 s each on 16 vCPUs (AMD EPYC, Intel Xeon).", "levels of the glass in our DFT code, once with HSE06 and twice with dielectric-dependent PBE0, 6 runs (102 atoms): 291 to 630 s each on 16 vCPUs (AMD EPYC, Intel Xeon).", "melt and quench of the insulator on the channel with PET-MAD, 10 runs (279 atoms): 554 to 1,797 s each on 16 vCPUs (AMD EPYC, Intel Xeon).", "r²SCAN relaxation of the stack in our DFT code, 10 runs (369 atoms): 335 to 1,043 s each on 16 vCPUs (Intel Xeon)."]}